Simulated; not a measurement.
{"material": "amorphous Si₈₇N₁₃ at 2.263 g/cm³", "family": "covalent amorphous films", "design": {"base": "Si", "second": "N", "second_percent": 13, "third": null, "third_percent": 0, "fourth": null, "fourth_percent": 0, "packing": 93}, "nominal_atomic_percent": {"N": 13.0, "Si": 87.0}, "method": "One cell of this glass, which learned potentials quenched from the melt and DFT then relaxed. One cell's values scatter about the glass's. Springs hindered gas molecules from forming while it was hot, and where there is Si they also hinder any O from bonding to C or H. The density is an input. So fast a quench leaves far more dangling bonds than a real film has, and the composition may really crystallise or unmix. VASP then calculated the cells in r²SCAN+rVV10 at one k-point, without spin. A cell counts as relaxed if no force is over 0.15 eV/Å. A learned potential proposes how the ions follow a strain or a field, and directions in which it slides are pinned. That can leave one cell's modulus a fifth too high. The moduli are Voigt's averages, an upper bound. Neighbours are counted within 0.4 Å of the sum of their covalent radii but not across four-membered rings, and their means are over the atoms other than hydrogen. The mean bond length averages each kind of bond's median, and leaves out bonds to hydrogen. The formation energy is from the elements' crystals and molecules, whose runs had their own cutoff and k-meshes, with no correction. The electrons' responses are plain r²SCAN's. The spectrum is of independent electrons on a finer mesh, with the empty bands raised by HSE06's shift. The index is at 633 nm, from ε∞ in a finite field, with that spectrum's dispersion. A defect's absorption can pull a cell's index below √ε∞.", "check_against_measurements": {"summary": "Against measurements on deposited films, at their measured densities, this method's mean error, and its root-mean-square error in a change, were: Young's modulus 15% high and 31% (9 cases, and 4 with no value); index 31% high and 76% (10 cases, and 7 with no value); dielectric constant κ 4% low and 23% (13 cases, and 1 with no value). Over amorphous materials of all sorts, they were 1% high and 2% for 50 bond lengths, and 1% high and 13% for 53 coordination numbers. The index did no better than predicting no change. No formation energy or thermal conductivity was compared.", "properties": {"Young's modulus": {"bar": "missed, with an error in a change of 31%, against a bar of 22% and 143% for predicting no change", "least_change_taken_as_resolved": "37%"}, "dielectric constant κ": {"bar": "missed, with an error in a change of 23%, against a bar of 15% and 40% for predicting no change", "least_change_taken_as_resolved": "27%"}, "mean bond length": {"bar": "missed, with an error in a change of 2.7% among films, against a bar of 2% and 22% for predicting no change", "least_change_taken_as_resolved": "4%"}, "mean coordination number": {"bar": "missed, with an error in a change of 13% (15% among films), against a bar of 10% and 69% for predicting no change", "least_change_taken_as_resolved": "17%"}}, "failed": {"refractive index": "an error in a change of 76%, against a bar of 3.5% and 18% for predicting no change"}}, "atoms_in_the_cell": {"N": 14, "Si": 90}, "density_g_per_cm3": 2.263, "youngs_modulus_gpa": 112.509, "mean_coordination": 3.827, "mean_bond_length_angstrom": 2.253, "formation_energy_ev_per_atom": 0.047, "pressure_gpa": -2.738, "static_dielectric_constant": 15.352, "refractive_index": 4.059, "bulk_modulus_gpa": 68.09, "shear_modulus_gpa": 45.937, "electronic_dielectric_constant": 13.602, "hse06_gap_between_levels_at_gamma_ev": 0.848, "failures": [], "structure_from_the_learned_potential": {"cubic_cell_side_angstrom": 12.596, "positions_angstrom": {"N": [[4.096, 11.755, 8.214], [0.753, 11.876, 10.22], [1.296, 11.297, 7.602], [9.253, 5.874, 4.37], [3.292, 0.193, 6.165], [2.117, 1.195, 8.716], [11.529, 1.758, 0.712], [1.153, 1.783, 11.414], [11.886, 6.668, 2.995], [10.921, 2.59, 10.697], [10.066, 4.139, 2.039], [3.608, 0.066, 10.834], [2.639, 10.122, 9.8], [12.587, 9.128, 9.11]], "Si": [[2.113, 10.979, 2.839], [4.019, 11.198, 9.806], [9.044, 0.946, 6.461], [11.842, 3.042, 6.847], [0.156, 11.676, 6.308], [7.823, 2.228, 0.595], [7.741, 4.134, 6.995], [7.457, 6.292, 3.944], [8.25, 10.615, 3.02], [5.911, 3.14, 5.739], [0.177, 1.333, 5.439], [8.724, 4.54, 0.945], [10.499, 11.13, 4.215], [1.084, 10.518, 9.157], [5.273, 9.734, 11.107], [8.844, 0.061, 1.324], [12.406, 6.664, 1.305], [4.964, 9.908, 5.339], [4.644, 4.022, 2.041], [1.544, 10.071, 0.754], [10.393, 11.616, 6.544], [3.554, 3.749, 10.418], [10.428, 7.342, 3.727], [7.369, 7.864, 5.736], [3.522, 3.274, 6.27], [8.964, 2.013, 4.312], [0.185, 10.343, 4.371], [8.876, 6.095, 6.216], [5.221, 6.24, 1.227], [6.687, 1.279, 4.482], [4.023, 6.382, 4.728], [11.898, 8.345, 5.473], [7.217, 2.028, 10.933], [11.149, 0.296, 1.591], [0.17, 4.637, 0.058], [2.585, 12.473, 7.691], [6.709, 5.193, 8.78], [11.247, 8.906, 7.9], [3.517, 6.061, 10.181], [1.977, 3.132, 12.221], [5.319, 0.532, 2.736], [5.094, 7.752, 6.313], [5.989, 10.972, 2.125], [8.635, 11.262, 12.004], [9.563, 2.751, 7.761], [5.538, 2.065, 1.009], [8.976, 8.503, 2.135], [11.261, 4.32, 10.832], [2.491, 2.828, 2.0], [11.988, 1.577, 11.653], [0.19, 6.302, 4.572], [7.022, 12.326, 6.22], [4.165, 9.8, 3.132], [7.327, 10.211, 5.178], [10.986, 0.805, 3.831], [10.019, 9.471, 0.274], [2.62, 1.414, 5.148], [5.925, 3.985, 10.619], [6.402, 7.855, 10.188], [11.905, 10.879, 0.531], [11.83, 11.984, 11.062], [11.832, 4.239, 4.88], [9.54, 5.686, 11.589], [12.075, 5.676, 9.072], [0.958, 4.463, 7.708], [2.182, 5.24, 5.672], [5.434, 6.151, 11.526], [9.351, 10.338, 8.173], [1.839, 7.728, 1.155], [10.213, 6.758, 8.115], [1.92, 0.604, 10.38], [2.022, 7.341, 11.402], [2.894, 9.445, 11.395], [11.559, 3.293, 1.532], [5.039, 6.897, 8.522], [8.397, 6.59, 9.723], [0.438, 2.978, 3.305], [2.596, 2.868, 8.451], [9.745, 11.952, 9.98], [7.538, 6.561, 1.694], [9.828, 4.204, 3.779], [6.302, 11.276, 12.413], [0.012, 7.7, 10.232], [5.127, 0.648, 11.636], [3.738, 7.523, 2.598], [11.017, 7.506, 12.083], [5.63, 4.743, 4.112], [4.733, 11.866, 6.621], [9.512, 1.811, 9.894], [2.984, 0.689, 2.968]]}}, "structure_relaxed_by_dft": {"cubic_cell_side_angstrom": 12.596, "positions_angstrom": {"N": [[4.1, 11.736, 8.221], [0.776, 11.863, 10.26], [1.303, 11.265, 7.655], [9.246, 5.865, 4.355], [3.281, 0.168, 6.178], [2.132, 1.18, 8.726], [11.545, 1.788, 0.702], [1.161, 1.79, 11.408], [11.847, 6.657, 3.0], [10.939, 2.59, 10.674], [10.083, 4.158, 2.032], [3.629, 0.062, 10.834], [2.643, 10.095, 9.826], [12.567, 9.115, 9.151]], "Si": [[2.098, 10.981, 2.852], [4.02, 11.179, 9.811], [9.064, 0.941, 6.444], [11.841, 3.009, 6.871], [0.158, 11.615, 6.373], [7.821, 2.214, 0.599], [7.735, 4.131, 6.995], [7.434, 6.311, 3.94], [8.164, 10.668, 2.948], [5.919, 3.133, 5.719], [0.186, 1.254, 5.524], [8.725, 4.522, 0.943], [10.556, 11.14, 4.201], [1.086, 10.494, 9.201], [5.291, 9.743, 11.109], [8.87, 0.045, 1.338], [12.378, 6.662, 1.317], [4.989, 9.93, 5.293], [4.638, 4.011, 2.043], [1.547, 10.071, 0.761], [10.394, 11.576, 6.533], [3.557, 3.765, 10.398], [10.388, 7.346, 3.716], [7.379, 7.881, 5.726], [3.506, 3.242, 6.218], [8.978, 1.999, 4.31], [0.224, 10.342, 4.4], [8.87, 6.092, 6.211], [5.198, 6.244, 1.213], [6.712, 1.233, 4.49], [4.035, 6.41, 4.744], [11.874, 8.351, 5.485], [7.244, 2.067, 10.918], [11.176, 0.318, 1.586], [0.169, 4.679, 0.003], [2.583, 12.45, 7.705], [6.683, 5.209, 8.766], [11.217, 8.935, 7.931], [3.509, 6.08, 10.145], [1.969, 3.159, 12.201], [5.299, 0.53, 2.759], [5.114, 7.799, 6.317], [5.947, 10.969, 2.079], [8.658, 11.285, 12.004], [9.573, 2.752, 7.755], [5.533, 2.051, 1.019], [8.934, 8.533, 2.115], [11.257, 4.328, 10.799], [2.471, 2.826, 1.986], [11.998, 1.583, 11.644], [0.146, 6.267, 4.588], [7.045, 12.292, 6.272], [4.15, 9.809, 3.109], [7.348, 10.229, 5.124], [11.084, 0.847, 3.821], [10.027, 9.476, 0.276], [2.585, 1.368, 5.148], [5.92, 4.01, 10.631], [6.432, 7.886, 10.187], [11.9, 10.877, 0.558], [11.84, 11.979, 11.081], [11.801, 4.204, 4.918], [9.541, 5.676, 11.579], [12.08, 5.68, 9.055], [0.972, 4.466, 7.713], [2.206, 5.255, 5.695], [5.429, 6.186, 11.508], [9.296, 10.372, 8.207], [1.805, 7.732, 1.164], [10.222, 6.754, 8.085], [1.94, 0.6, 10.398], [2.027, 7.304, 11.415], [2.909, 9.42, 11.42], [11.578, 3.342, 1.491], [5.048, 6.937, 8.523], [8.398, 6.583, 9.71], [0.39, 3.0, 3.295], [2.606, 2.85, 8.432], [9.778, 11.968, 9.986], [7.527, 6.56, 1.68], [9.818, 4.185, 3.776], [6.312, 11.307, 12.386], [0.013, 7.679, 10.266], [5.152, 0.673, 11.612], [3.726, 7.531, 2.592], [11.003, 7.504, 12.086], [5.631, 4.753, 4.104], [4.73, 11.845, 6.624], [9.51, 1.827, 9.891], [2.961, 0.683, 2.966]]}}, "run_times": ["melt and quenches on learned NEPs in LAMMPS, and an anneal on PET-MAD-S 1.6, 6 runs (97 to 104 atoms): 3,022 to 3,766 s each on 4 vCPUs (AMD EPYC).", "r²SCAN+rVV10 relaxation in VASP, 6 runs (97 to 104 atoms): 535 to 856 s each on 16 vCPUs (AMD EPYC, Intel Xeon).", "r²SCAN response to a field in VASP, 3 runs (97 to 104 atoms): 1,299 to 3,756 s each on 16 vCPUs (AMD EPYC, Intel Xeon).", "r²SCAN+rVV10 force constants in VASP, 3 runs (97 to 104 atoms): 657 to 1,116 s each on 16 vCPUs (AMD EPYC).", "r²SCAN+rVV10 elastic constants in VASP, 6 runs (97 to 104 atoms): 1,147 to 2,287 s each on 16 vCPUs (AMD EPYC).", "HSE06 levels in VASP, 4 runs (97 to 104 atoms): 131 to 155 s each on 16 vCPUs (AMD EPYC, Intel Xeon).", "r²SCAN optical spectrum in VASP, 4 runs (97 to 104 atoms): 477 to 1,233 s each on 16 vCPUs (AMD EPYC, Intel Xeon).", "r²SCAN response to a field in VASP, with no result: 103 s on 16 vCPUs (AMD EPYC)."]}